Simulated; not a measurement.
{"formula": "TiMn3", "space_group": "C2/m", "property": "orbital make-up of the electronic states", "method": {"name": "r²SCAN, with Löwdin's projections of the states", "program": "our DFT code", "known_error": "In our tests on 61 crystals, our DFT code and VASP agreed within 0.05 eV on a centre and 1 point on a share nine times in ten, but another choice of orbitals often changes a share by 10 to 60% of itself, and typically moves a centre by 0.1 eV, or by 0.3 for an early metal's d and 0.7 for a metal's p."}, "notes": ["Our DFT code projects the states on free atoms' orbitals, made orthogonal by Löwdin's method, and our own script averages over energy, so counts and shares are approximate.", "A shell's centre is the mean energy of the middle 80% of its filled states, over all its element's atoms, and its marks are the means around their 10% and 90% points. Its count includes its share of the bonds, so a formally empty shell has one too.", "Energies are from the Fermi level, and states are counted down to −12 eV, or −17 for Ti 3d. A shell may have gaps between its marks, so its centre is a mean and needn't be a level. Weight in a distant band can pull a mark far out, and the centre too.", "Densities of states are of both spins, and are converged to about 5%, except beside narrow peaks and in dips. Those at the Fermi level are averaged over about 0.1 eV, so beside a steep edge they take in its tail.", "The rest of the states lies in shells that aren't named, such as most elements' outer s, or in no orbital, as between the atoms. Most metals' empty p shells aren't projected on, so their neighbours' counts and shares take in part of that weight.", "The remaining notes are on the crystal's structure and ground state.", "r²SCAN can give a metal moments that are too large, or that the real one lacks, and can choose the wrong order.", "r²SCAN's large moments on Mn made several metals' volumes over 5% too large in our tests."], "caution": "The crystal's structure or ground state is in some doubt; see the notes after the results.", "values": {"filled_shells": {"Ti 3d": {"electrons_per_atom": 2.9, "centre_eV": -1.43, "lower_mark_eV": -3.8, "upper_mark_eV": -0.3}, "Mn 3d": {"electrons_per_atom": 5.7, "centre_eV": -2.84, "lower_mark_eV": -4.2, "upper_mark_eV": -0.8}}, "states_at_the_fermi_level_per_eV_per_atom": 0.6, "mean_states_per_eV_per_atom_in_ranges_from_the_fermi_level": {"−1.5 to 0 eV": 0.99, "−0.3 to 0 eV": 0.82, "0 to 0.3 eV": 0.7, "0 to 1.5 eV": 1.26}, "shares_at_the_fermi_level_percent": {"Mn 3d": 55, "Ti 3d": 30, "the rest": 16}, "states_at_the_fermi_level_per_eV_per_atom_of_its_element": {"Ti 3d": 0.72, "Mn 3d": 0.44}}, "structure": {"cell": {"a": 8.558, "b": 5.022, "c": 8.53, "beta": 110.91}, "sites": [["Ti", "2a", 0, 0, 0], ["Ti", "4i", 0.1275, 0, 0.4218], ["Mn", "2d", 0, 0.5, 0.5], ["Mn", "4i", 0.3333, 0, 0.0101], ["Mn", "4i", 0.409, 0, 0.7355], ["Mn", "8j", 0.1752, 0.2472, 0.7434]], "relaxed_in": "r²SCAN", "starting_structure": "a calculated one from the Alexandria database"}, "ground_state": {"method": "r²SCAN", "program": "our DFT code", "energy_above_hull_meV_per_atom": 131, "magnetic_order": "antiferromagnetic"}, "notes_on_the_results": {"notes": ["Within 1.5 eV of the Fermi level the density of states, per eV and atom and averaged over about 0.1 eV, is highest (1.61) at +1.05 eV. Within 1.5 eV of the Fermi level it is lowest (0.60) at the Fermi level.", "The remaining notes are on the crystal's structure and ground state.", "The crystal's relaxation began in space group R-3m with 12 atoms in the primitive cell, and didn't keep that symmetry.", "Another structure of this formula, one built by analogy in space group P6_3/mmc, lies 100 meV per atom below the crystal."]}, "run_times": {"this_property": ["Our DFT code, r²SCAN single point with density of states (24 atoms, 320 k-points, 1,568-point k-mesh for the density of states, spin-polarised): 6.0 min on 16 vCPUs (Intel Xeon)."]}}